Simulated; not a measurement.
{"formula": "Yb4Mg4Fe3H22", "space_group": "P-43m", "property": "band gap", "method": {"name": "HSE06, without phonons or spin–orbit coupling, but for the values that name the coupling", "program": "dft", "known_error": "In our tests on two compounds of divalent ytterbium, HSE06's gap without spin–orbit coupling was 0.3 and 0.85 eV narrower than the measured one."}, "notes": ["If this gap lies between the filled and the empty d levels of Fe, HSE06 may overstate it, since in pyrite it sets such levels over 1 eV farther apart than GW does (Zhang and Jiang, 2021, Front. Chem. 9, 747972).", "The change that spin–orbit coupling makes to the gap is from HSE06 made self-consistent with it.", "HSE06 puts ytterbium's filled 4f levels too high, so a gap that starts from them is too narrow, and far too narrow with the coupling.", "The remaining notes are on the crystal's structure and ground state.", "r²SCAN binds trivalent Yb too weakly, by about 0.6 eV for each Yb atom beyond its usual error, and divalent YbCl₂ by 0.4, in our tests against measurement."], "caution": "The crystal's structure or ground state is in some doubt; see the notes after the results.", "values": {"band_gap_eV": 1.92, "gap_type": "direct", "valence_top_at": "Γ", "conduction_bottom_at": "Γ", "least_direct_gap_eV": 1.92, "band_gap_with_spin_orbit_eV": 1.35, "least_direct_gap_with_spin_orbit_eV": 1.35}, "structure": {"cell": {"a": 6.573}, "sites": [["Yb", "4e", 0.2078, 0.2078, 0.2078], ["Mg", "4e", 0.712, 0.712, 0.712], ["Fe", "3c", 0, 0.5, 0.5], ["H", "4e", 0.8745, 0.8745, 0.8745], ["H", "6g", 0.2382, 0.5, 0.5], ["H", "12h", 0.2597, 0.5, 0]], "relaxed_in": "r²SCAN", "starting_structure": "a calculated one from the Materials Project"}, "ground_state": {"method": "r²SCAN", "program": "dft", "energy_above_hull_meV_per_atom": 0, "band_gap_eV": 0.0, "band_gap_with_spin_orbit_eV": 0.0, "magnetic_order": "none"}, "notes_on_the_results": {"notes": ["The structure was relaxed as a metal's, since r²SCAN leaves it no gap.", "The remaining notes are on the crystal's structure and ground state.", "r²SCAN puts ytterbium's filled 4f states too high, which often closes a gap. In that functional the crystal's electrons nearly fill whole bands, so the real one may well be a semiconductor.", "Spin–orbit coupling takes the ground state's density of states at the Fermi level from 0.16 to 2.80 per eV per atom. So large a change may come from a sharp peak, and is then unreliable."]}, "run_times": {"this_property": ["HSE06 single point with band energies (33 atoms, 54 k-points, bands at 2 k-points): 1.8 min on 16 vCPUs (AMD EPYC).", "HSE06+SOC single point with band energies (33 atoms, 54 k-points, bands at 1 k-point): 12 min on 16 vCPUs (AMD EPYC).", "Together these used 3.7 vCPU-hours."]}}